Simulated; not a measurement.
{"formula": "RbAgYCl5", "space_group": "C2/c", "property": "refractive index and optical absorption", "method": {"name": "r²SCAN+rVV10 by independent particles, moved to HSE06's gap, without excitons, local fields, phonons or spin–orbit coupling", "program": "dft", "known_error": "In our tests on 54 crystals with direct gaps over 1.2 eV, it missed the refractive index measured below the gap by 3% on average, while Abbe numbers were about a quarter too high, and absorption near the edge was often only half the measured."}, "notes": ["The onsets rest on HSE06's gap, which is too narrow in such halides, and leave out excitons, which lower a real edge and so take back part of that error. In our tests on five, that gap lay from 1.5 eV under the measured edge of absorption to 0.3 above it.", "The remaining notes are on the crystal's structure and ground state.", "r²SCAN+rVV10 puts Cu's and Ag's filled d levels too high, so such a compound's gap is typically 1 to 2 eV too narrow, and can close."], "structure": {"cell": {"a": 8.397, "b": 12.136, "c": 9.745, "beta": 106.89}, "sites": [["Rb", "4e", 0, 0.3557, 0.25], ["Ag", "4e", 0, 0.669, 0.25], ["Y", "4a", 0, 0, 0], ["Cl", "4e", 0, 0.0847, 0.25], ["Cl", "8f", 0.1128, 0.1938, 0.5991], ["Cl", "8f", 0.1897, 0.4364, 0.9643]], "relaxed_in": "r²SCAN+rVV10", "starting_structure": "a calculated one from the Alexandria database"}, "values": {"refractive_index_at_long_wavelengths": 1.71, "electronic_permittivity": 2.94, "refractive_index_at_589_nm": 1.74, "refractive_index_at_589_nm_by_polarisation": {"at 33° from a": 1.72, "at 50° from c": 1.75, "along b": 1.76}, "birefringence_at_long_wavelengths": 0.032, "birefringence_at_589_nm": 0.037, "abbe_number": 37, "onset_of_direct_absorption_at_1_per_μm_eV": 5.13, "onset_above_band_gap_eV": 0.25, "onset_of_direct_absorption_at_10_per_μm_eV": 5.5, "direct_absorption_at_589_nm_per_μm": 0, "efficiency_of_an_ideal_solar_cell_0.5_μm_thick_by_direct_absorption_percent": 0.0}, "ground_state": {"method": "r²SCAN+rVV10", "program": "dft", "energy_above_hull_meV_per_atom": 52, "magnetic_order": "none"}, "notes_on_the_results": {"notes": ["Every transition is moved up by 1.05 eV, which makes the least direct gap 4.88 eV, as in HSE06. That is also its band gap.", "The transition across r²SCAN+rVV10's least direct gap, at Γ, is weak: its Kane energy 2|p|²/m is 0.39 eV, as a mean over polarisations. The first transition at that point whose mean Kane energy is 1 eV or more lies 0.95 eV higher.", "Some polarisation reaches 1 per μm at 4.93 eV, and at 5.29 eV all of them do, a spread of 0.37 eV. The first polarisation lies along a and the last at 8° from c, 80° apart.", "Up to 12 eV, the mean ε₂, smoothed by 0.1 eV, has peaks of 1.8 at 5.9 eV, 2.9 at 8.2 eV and 3.3 at 9.6 eV."]}, "run_times": {"this_property": ["HSE06 single point with band energies (16 atoms, 12 k-points, bands at 4 k-points): 27 s on 16 vCPUs (Intel Xeon).", "r²SCAN+rVV10 single point with independent-particle optics (16 atoms, 45 k-points, 168 bands, k·p interpolation between the k-points): 95 s on 4 vCPUs (Intel Xeon).", "r²SCAN+rVV10 single point with independent-particle optics (16 atoms, 45 k-points, 1 k-point for the optics, 51 empty bands): 18 s on 16 vCPUs (Intel Xeon).", "Together these used 18 vCPU-minutes."]}}